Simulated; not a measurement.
{"formula": "Rb3NpPu3Te8", "space_group": "R-3m", "property": "orbital make-up of the electronic states", "method": {"name": "r²SCAN+rVV10, with Löwdin's projections of the states", "program": "our DFT code", "known_error": "In our tests on 61 crystals, our DFT code and VASP agreed within 0.05 eV on a centre and 1 point on a share nine times in ten, but another choice of orbitals often changes a share by 10 to 60% of itself, and typically moves a centre by 0.1 eV, or by 0.3 for an early metal's d and 0.7 for a metal's p."}, "notes": ["Our DFT code projects the states on free atoms' orbitals, made orthogonal by Löwdin's method, and our own script averages over energy, so counts and shares are approximate.", "A shell's centre is the mean energy of the middle 80% of its filled states, over all its element's atoms, and its marks are the means around their 10% and 90% points. Its count includes its share of the bonds, so a formally empty shell has one too.", "Energies are from the valence-band top, and states are counted down to −12 eV, or −17 for Rb 4p, Np 6d, Pu 6d, Te 5s and Te 5p. A shell may have gaps between its marks, so its centre is a mean and needn't be a level. Weight in a distant band can pull a mark far out, and the centre too.", "In reality the 5f states of Np and Pu are much changed by spin–orbit coupling and by correlation, which are left out, so their figures are only a rough guide.", "The shares of the highest filled and the lowest empty state are means over any states that are degenerate with them. Those within 0.3 eV can differ, since a flatter band nearby can outweigh that state.", "The rest of the states lies in shells that aren't named, such as most elements' outer s, or in no orbital, as between the atoms. Most metals' empty p shells aren't projected on, so their neighbours' counts and shares take in part of that weight.", "The d shells of Np and Pu are wide enough to take in part of the neighbours' states, so their weight in the filled states can be too high.", "These states are calculated without spin–orbit coupling, which would split Rb 4p and Te 5p.", "The remaining notes are on the crystal's structure and ground state.", "A partly filled 5f shell has several states in r²SCAN, and a calculation can end in one that is up to 0.1 eV per atom above the lowest, with another gap and another ranking of the magnetic orders.", "The ground state's moments on neptunium and plutonium are the spins alone, without the orbital moments that spin–orbit coupling brings. The real moments on neptunium and plutonium, and their order, may be quite different, or they may vanish.", "Spin–orbit coupling, which is left out, splits the 5f bands of neptunium and plutonium, and may change the band gap markedly.", "With moments on an open 5f shell, the gap in r²SCAN+rVV10 was typically one to two thirds of HSE06's in our tests, both without spin–orbit coupling, which may narrow them.", "r²SCAN+rVV10 can choose the wrong magnetic order, or give one to a crystal that really has none."], "structure": {"cell": {"a": 9.094, "c": 25.488}, "sites": [["Rb", "9d", 0.5, 0, 0.5], ["Np", "3a", 0, 0, 0], ["Pu", "9e", 0.5, 0, 0], ["Te", "6c", 0, 0, 0.2655], ["Te", "18h", 0.163, 0.837, 0.0666]], "relaxed_in": "r²SCAN+rVV10", "starting_structure": "a calculated one from the Alexandria database"}, "values": {"filled_shells": {"Rb 4p": {"electrons_per_atom": 6.0, "centre_eV": -11.23, "lower_mark_eV": -11.4, "upper_mark_eV": -10.8}, "Np 6d": {"electrons_per_atom": 2.3, "centre_eV": null, "lower_mark_eV": null, "upper_mark_eV": -1.3}, "Np 5f": {"electrons_per_atom": 4.0, "centre_eV": -1.12, "lower_mark_eV": -1.8, "upper_mark_eV": -0.6}, "Pu 6d": {"electrons_per_atom": 2.1, "centre_eV": null, "lower_mark_eV": null, "upper_mark_eV": -1.3}, "Pu 5f": {"electrons_per_atom": 5.3, "centre_eV": -0.58, "lower_mark_eV": -1.5, "upper_mark_eV": -0.1}, "Te 5s": {"electrons_per_atom": 1.7, "centre_eV": -10.1, "lower_mark_eV": -10.7, "upper_mark_eV": -9.5}, "Te 5p": {"electrons_per_atom": 4.5, "centre_eV": -1.72, "lower_mark_eV": -2.8, "upper_mark_eV": -0.8}}, "shares_within_0.3_eV_of_the_valence_band_top_percent": {"Pu 5f": 86, "Te 5p": 10, "Np 5f": 2, "Pu 6d": 1, "Np 6d": 1, "the rest": 1}, "shares_within_0.3_eV_of_the_conduction_band_bottom_percent": {"Np 5f": 61, "Pu 5f": 22, "Te 5p": 11, "Pu 6d": 4, "the rest": 1}, "shares_of_the_highest_filled_state_percent": {"Pu 5f": 77, "Te 5p": 20, "Np 5f": 2, "Np 6d": 1, "the rest": 1}, "shares_of_the_lowest_empty_state_percent": {"Np 5f": 80, "Pu 6d": 7, "Te 5p": 6, "Pu 5f": 4, "Te 5s": 1, "the rest": 1}}, "ground_state": {"method": "r²SCAN+rVV10", "program": "our DFT code", "energy_above_hull_meV_per_atom": 37, "magnetic_order": "antiferromagnetic"}, "notes_on_the_results": {"notes": ["Part of Np 6d lies far down, among the s bands, which pull its lower mark down to −10.1 eV, and can pull its centre too, which comes out at −2.89 eV, so neither is given as a value.", "Part of Pu 6d lies far down, among the s bands, which pull its lower mark down to −10.1 eV, and can pull its centre too, which comes out at −3.20 eV, so neither is given as a value.", "The highest energy at which Rb 4p holds most of the states is −11.10 eV, and the next band begins 0.20 eV above that."]}, "run_times": {"this_property": ["Our DFT code, r²SCAN+rVV10 single point with density of states, with its SCF unconverged (30 atoms, 48 k-points, 196-point k-mesh for the density of states, spin-polarised): 33 min on 16 vCPUs (Intel Xeon).", "Our DFT code, r²SCAN+rVV10 single point with density of states (30 atoms, 48 k-points, 196-point k-mesh for the density of states, spin-polarised): 71 min on 32 vCPUs (Intel Xeon).", "Together these used 47 vCPU-hours."]}}